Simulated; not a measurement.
{"formula": "CuFeCrS4", "space_group": "P4_122", "property": "orbital make-up of the electronic states", "method": {"name": "r²SCAN, with Löwdin's projections of the states", "program": "our DFT code", "known_error": "In our tests on 61 crystals, our DFT code and VASP agreed within 0.05 eV on a centre and 1 point on a share nine times in ten, but another choice of orbitals often changes a share by 10 to 60% of itself, and typically moves a centre by 0.1 eV, or by 0.3 for an early metal's d and 0.7 for a metal's p."}, "notes": ["Our DFT code projects the states on free atoms' orbitals, made orthogonal by Löwdin's method, and our own script averages over energy, so counts and shares are approximate.", "A shell's centre is the mean energy of the middle 80% of its filled states, over all its element's atoms, and its marks are the means around their 10% and 90% points. Its count includes its share of the bonds, so a formally empty shell has one too.", "Energies are from the Fermi level, and states are counted down to −12 eV, or −17 for Cr 3d and S 3p. A shell may have gaps between its marks, so its centre is a mean and needn't be a level. Weight in a distant band can pull a mark far out, and the centre too.", "Densities of states are of both spins, and are converged to about 5%, except beside narrow peaks and in dips. Those at the Fermi level are averaged over about 0.1 eV, so beside a steep edge they take in its tail.", "The rest of the states lies in shells that aren't named, such as most elements' outer s, or in no orbital, as between the atoms. Most metals' empty p shells aren't projected on, so their neighbours' counts and shares take in part of that weight.", "The remaining notes are on the crystal's structure and ground state.", "r²SCAN can give a metal moments that are too large, or that the real one lacks, and can choose the wrong order."], "caution": "The crystal's structure or ground state is in some doubt; see the notes after the results.", "values": {"filled_shells": {"Cu 3d": {"electrons_per_atom": 9.6, "centre_eV": -2.58, "lower_mark_eV": -4.4, "upper_mark_eV": -1.2}, "Fe 3d": {"electrons_per_atom": 6.4, "centre_eV": -3.24, "lower_mark_eV": -5.3, "upper_mark_eV": -0.9}, "Cr 3d": {"electrons_per_atom": 4.7, "centre_eV": -2.62, "lower_mark_eV": -6.2, "upper_mark_eV": -1.1}, "S 3p": {"electrons_per_atom": 4.7, "centre_eV": -3.95, "lower_mark_eV": -6.1, "upper_mark_eV": -1.3}}, "states_at_the_fermi_level_per_eV_per_atom": 0.11, "mean_states_per_eV_per_atom_in_ranges_from_the_fermi_level": {"−1.5 to 0 eV": 0.6, "−0.3 to 0 eV": 0.18, "0 to 0.3 eV": 0.37, "0 to 1.5 eV": 0.44}, "shares_at_the_fermi_level_percent": {"Fe 3d": 48, "S 3p": 32, "Cu 3d": 8, "Cr 3d": 7, "the rest": 4}, "states_at_the_fermi_level_per_eV_per_atom_of_its_element": {"Cu 3d": 0.064, "Fe 3d": 0.37, "Cr 3d": 0.053, "S 3p": 0.062}}, "structure": {"cell": {"a": 6.877, "c": 9.713}, "sites": [["Cu", "4c", 0.2441, 0.2441, 0.375], ["Fe", "4a", 0, 0.2523, 0], ["Cr", "4b", 0.5, 0.2504, 0], ["S", "8d", 0.0177, 0.2427, 0.7621], ["S", "8d", 0.2436, 0.4839, 0.9958]], "relaxed_in": "r²SCAN", "starting_structure": "a calculated one from the Open Quantum Materials Database"}, "ground_state": {"method": "r²SCAN", "program": "our DFT code", "energy_above_hull_meV_per_atom": 42, "magnetic_order": "antiferromagnetic"}, "notes_on_the_results": {"notes": ["Within 1.5 eV of the Fermi level the density of states, per eV and atom and averaged over about 0.1 eV, is highest (1.10) at −1.45 eV. Within 1.5 eV of the Fermi level it is lowest (0.092) at −0.05 eV.", "The remaining notes are on the crystal's structure and ground state.", "In its magnetic order, a distortion shifts atoms by up to 0.03 Å, which is averaged out in the structure that is given.", "The ground state's bands, in r²SCAN, touch or overlap only slightly, and that functional can close a real gap."]}, "run_times": {"this_property": ["Our DFT code, r²SCAN single point with density of states (28 atoms, 100 k-points, 700-point k-mesh for the density of states, spin-polarised): 14 min on 16 vCPUs (AMD EPYC)."]}}